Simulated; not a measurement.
{"material": "amorphous SiO₂/largely crystalline HfO₂ with an oxide layer of 50% Gd and 50% Sc, at 3.6×10¹⁴ cations/cm²", "family": "thinner and thicker dipole layers between amorphous silica and largely crystalline hafnia", "design": {"dopant": "Gd", "codopant": "Sc", "share": 50, "cations": 4}, "added_cations_1e14_per_cm2": {"Gd": 1.81, "Sc": 1.81}, "method": "Learned potentials made this structure. NEP89 quenched the two films, and PET-MAD relaxed them, and then, with every mass set to 25 u, melted the middle of the stack at 5000 K, held it at 3200 K for 4.5 ps, cooled it to 1400 K in 9 ps and then to 100 K, and relaxed it. r²SCAN in VASP at 420 eV (PAW, Γ point, dipole correction) then relaxed it for up to 12 steps, towards 0.12 eV/Å. Atoms tagged 0 stayed where the potentials put them, and those tagged 2 moved as one body. A threshold shift is the vacuum step of a blank, which is the same stack with a layer of HfO₂, less this stack's. The learned potential is poor for open 4f shells, so it melted Y in place of Gd, and only the DFT relaxation tells the two apart. There Gd is trivalent, with its 4f electrons held in the core, so their levels are left out of the gap. Our DFT code has no PAW file of Eu, Gd or Yb with 4f in the core, so VASP calculated these cells. The undoped ones are our DFT code's. The blank's layer has as many cations as this one. What HSE06 adds to the blank is taken from a blank with eight. No cell was tested for whether bonds still join the silica to the hafnia.", "check_against_measurements": "At this dose the method failed its check. With La, Al and Y, mean shifts from the blank were 0.165 V off, where predicting no shift gives 0.166, though the three came out in the measured order. From the stack with no layer, which wasn't the check's zero, they were 0.05 V off. The measured values were interpolated or scaled from other doses, and the other elements and quantities are unchecked at this one. Measured with Gd alone, in other stacks: about −0.35 V from a cap of unknown dose, though +0.11 V without the gate's silicon overlayer (Caraveo-Frescas et al., Applied Physics Letters, 2012). Measured with Sc alone, in other stacks: −0.05 V for a whole film of its oxide, with fixed charge taken out (Adachi et al., ECS Transactions 11(4), 157, 2007).", "limits": "There is no silicon channel, gate metal or fixed charge, and the layer was put at the interface by hand. The potentials have no explicit long-range electrostatics. PET-MAD's energies favour large dipoles more than r²SCAN's do, so it probably exaggerates differences between layers. The slab's free faces can set its gap. The melt's height is fixed by an assumed volume for each oxide, which the added thickness mostly repeats.", "note": "This is one small glass. Its step scatters from glass to glass by 0.6 to 1.2 V, depending on the layer, so only the mean of many is a prediction. A state's shares are of its weight inside VASP's PAW spheres, and another division would give other shares.", "zero_of_the_shifts": "The blank only adds HfO₂ to HfO₂, which should shift nothing, yet its vacuum step lies 0.21 ± 0.05 V from that of the stack with no layer, for an unknown cause. So the zero of these shifts is unsure by about that much, and those from the blank were mostly more negative than the measured ones. This layer's mean shift is negative from the blank and positive from the stack with no layer, so the calculation doesn't show which way it moves a threshold.", "threshold_shift_of_all_cells_V": {"mean": -0.132, "standard_error": 0.083, "cells": 128, "mean_from_the_stack_with_no_layer": 0.081}, "r2SCAN": {"vacuum_step_hafnia_less_silica_eV": -1.231, "slab_gap_eV": 4.166, "highest_filled_state_shares": {"O": 0.93, "Si": 0.01, "Hf": 0.04, "Gd": 0.02, "Sc": 0.0}, "lowest_empty_state_shares": {"O": 0.14, "Si": 0.0, "Hf": 0.78, "Gd": 0.0, "Sc": 0.07}, "threshold_shift_V": -0.166, "largest_force_left_eV_per_angstrom": 0.151, "dopants": {"Gd": {"effective_coordination_number": 5.09, "oxygen_bond_angstrom": 2.322, "share_of_its_oxygens_on_Si": 0.78, "share_of_its_oxygens_on_Hf": 0.33}, "Sc": {"effective_coordination_number": 5.14, "oxygen_bond_angstrom": 2.094, "share_of_its_oxygens_on_Si": 0.27, "share_of_its_oxygens_on_Hf": 0.91}}, "Si_O_Si_bridges": 42, "oxygens_on_one_Si": 12, "O_O_bonds": 0}, "structure_from_the_learned_potentials": {"cell_angstrom": [10.5, 10.5, 28.0], "elements": "O Si Si Si O O O Si O O O Si Si O Si O Si Si Si O Si O O Si O O O Si Si O O O O O Si O O Si O O Si O O O O Si O O Si O O O O Si O Si O O O Si Si O O Si O O O O O O O O O O O O O O O Hf O O O Hf O O O Hf O O Hf O Hf O O O O Hf O O O Hf O O Hf O O Hf Hf Hf O O O Hf O Hf O O O O O Hf Hf Hf Hf O O O Hf Hf O O Hf O O O Hf Hf Hf O Hf O O O O Gd Sc O O O Gd O O Sc", "tags": "0011110000011011100100011010011000111010011111001101010011111000110111101221211111121212122121112112222112212112212122121212211112221222112122211111111111", "positions_angstrom": [[3.377, 3.662, 5.994], [4.443, 4.417, 6.978], [7.36, 6.774, 9.047], [6.27, 2.668, 10.728], [8.603, 4.387, 12.179], [1.554, 6.355, 12.196], [4.053, 10.207, 8.443], [3.452, 9.07, 7.44], [10.32, 10.194, 5.808], [0.429, 7.787, 7.091], [9.6, 4.135, 7.305], [2.328, 1.425, 10.919], [4.877, 0.251, 9.722], [0.727, 4.237, 5.35], [3.894, 5.423, 14.789], [5.513, 1.734, 9.627], [0.818, 7.686, 11.562], [1.226, 7.245, 8.439], [0.24, 4.218, 8.424], [3.906, 5.083, 13.162], [5.361, 7.169, 6.922], [0.87, 9.965, 8.262], [9.397, 2.346, 5.317], [7.846, 9.539, 10.107], [0.969, 1.222, 10.008], [4.699, 8.564, 6.536], [0.246, 0.974, 17.14], [9.644, 3.925, 5.718], [10.428, 0.563, 8.938], [1.576, 9.05, 11.998], [9.016, 0.07, 9.596], [4.219, 6.012, 6.855], [7.773, 5.666, 7.95], [6.551, 6.678, 5.93], [1.226, 10.256, 13.052], [3.39, 5.586, 10.606], [9.99, 4.122, 9.863], [0.819, 9.331, 6.762], [7.639, 3.164, 10.013], [2.749, 7.837, 8.277], [1.814, 3.294, 6.197], [8.161, 8.163, 9.297], [1.824, 1.133, 12.444], [1.93, 9.883, 14.491], [4.975, 4.397, 15.457], [3.217, 6.189, 12.114], [6.019, 4.172, 6.585], [0.948, 5.666, 8.535], [9.039, 9.024, 12.902], [6.243, 9.87, 9.956], [9.992, 1.498, 7.684], [8.039, 9.372, 11.694], [1.41, 1.772, 5.786], [3.874, 4.11, 10.101], [2.364, 9.515, 6.312], [7.235, 5.285, 6.44], [3.798, 7.595, 12.604], [5.315, 4.014, 10.838], [0.699, 7.697, 9.949], [9.214, 2.724, 15.274], [8.523, 4.403, 10.576], [4.112, 3.984, 8.503], [5.928, 7.349, 8.45], [10.37, 1.303, 6.103], [7.719, 5.85, 10.341], [7.994, 3.78, 14.906], [1.483, 3.366, 7.795], [8.24, 8.718, 14.231], [3.622, 0.414, 10.773], [7.399, 6.163, 14.008], [2.845, 2.95, 10.631], [8.346, 4.826, 5.324], [1.784, 9.194, 18.527], [3.449, 5.271, 20.866], [10.448, 0.02, 20.863], [8.701, 1.531, 18.885], [6.948, 7.798, 20.675], [6.786, 1.088, 17.006], [2.017, 3.422, 17.577], [3.363, 7.802, 18.423], [5.397, 6.555, 19.011], [1.686, 1.416, 19.144], [3.51, 5.981, 17.462], [10.449, 3.797, 22.251], [1.542, 6.674, 18.801], [8.697, 2.503, 22.623], [4.883, 3.528, 18.272], [1.698, 1.134, 21.145], [6.44, 2.28, 12.261], [5.197, 7.756, 22.631], [3.449, 3.795, 22.248], [7.212, 9.078, 16.688], [5.2, 1.132, 21.145], [7.035, 6.555, 16.832], [7.181, 4.233, 17.984], [10.428, 3.378, 14.453], [3.447, 2.544, 20.662], [6.753, 7.695, 15.067], [5.173, 1.165, 19.052], [1.702, 4.943, 22.682], [3.448, 0.017, 20.86], [8.698, 6.389, 21.163], [1.698, 2.503, 22.616], [4.728, 6.846, 15.027], [1.549, 5.318, 17.148], [8.699, 10.2, 22.679], [10.449, 5.273, 20.87], [7.087, 7.98, 18.502], [10.447, 9.052, 22.258], [1.607, 10.022, 16.671], [5.311, 9.397, 14.952], [5.198, 2.502, 22.617], [10.441, 2.548, 20.664], [8.871, 5.19, 17.397], [5.199, 4.942, 22.681], [8.828, 0.048, 16.996], [10.439, 7.8, 20.676], [8.696, 7.757, 22.637], [10.24, 5.9, 16.119], [6.947, 2.546, 20.663], [10.306, 9.046, 16.717], [8.698, 1.136, 21.148], [6.776, 2.368, 18.551], [5.2, 6.384, 21.159], [6.95, 3.795, 22.251], [8.649, 9.281, 18.765], [5.163, 8.96, 18.301], [8.865, 1.152, 15.291], [5.289, 10.257, 16.8], [3.448, 9.051, 22.254], [6.95, 5.271, 20.867], [1.7, 10.198, 22.676], [0.098, 2.544, 18.459], [5.197, 10.198, 22.677], [1.696, 7.756, 22.629], [8.7, 4.944, 22.683], [5.408, 5.224, 17.401], [3.404, 2.166, 18.446], [6.948, 9.05, 22.257], [2.356, 5.492, 15.234], [1.698, 6.386, 21.159], [6.949, 0.018, 20.863], [3.446, 7.796, 20.674], [8.716, 6.642, 18.9], [9.898, 7.654, 12.412], [9.624, 5.306, 13.883], [10.429, 8.221, 18.659], [3.134, 8.57, 16.478], [9.35, 3.158, 16.878], [3.474, 0.774, 16.937], [6.504, 4.149, 13.428], [10.114, 10.219, 13.139], [10.457, 4.597, 18.45], [3.631, 8.509, 14.412]]}, "structure_after_r2SCAN": {"cell_angstrom": [10.5, 10.5, 28.0], "elements": "O Si Si Si O O O Si O O O Si Si O Si O Si Si Si O Si O O Si O O O Si Si O O O O O Si O O Si O O Si O O O O Si O O Si O O O O Si O Si O O O Si Si O O Si O O O O O O O O O O O O O O O Hf O O O Hf O O O Hf O O Hf O Hf O O O O Hf O O O Hf O O Hf O O Hf Hf Hf O O O Hf O Hf O O O O O Hf Hf Hf Hf O O O Hf Hf O O Hf O O O Hf Hf Hf O Hf O O O O Gd Sc O O O Gd O O Sc", "tags": "0011110000011011100100011010011000111010011111001101010011111000110111101221211111121212122121112112222112212112212122121212211112221222112122211111111111", "positions_angstrom": [[3.377, 3.662, 5.994], [4.443, 4.417, 6.978], [7.369, 6.793, 9.036], [6.288, 2.663, 10.613], [8.578, 4.302, 12.099], [1.565, 6.375, 12.14], [4.053, 10.207, 8.443], [3.452, 9.07, 7.44], [10.32, 10.194, 5.808], [0.429, 7.787, 7.091], [9.6, 4.135, 7.305], [2.326, 1.456, 10.9], [4.881, 0.272, 9.702], [0.727, 4.237, 5.35], [3.901, 5.354, 14.648], [5.511, 1.748, 9.517], [0.829, 7.713, 11.522], [1.226, 7.245, 8.439], [0.24, 4.218, 8.424], [3.894, 5.064, 13.014], [5.361, 7.169, 6.922], [0.87, 9.965, 8.262], [9.397, 2.346, 5.317], [7.841, 9.555, 10.104], [0.973, 1.236, 9.992], [4.699, 8.564, 6.536], [0.247, 0.789, 16.895], [9.644, 3.925, 5.718], [10.428, 0.563, 8.938], [1.598, 9.077, 11.932], [9.021, 0.081, 9.61], [4.219, 6.012, 6.855], [7.773, 5.666, 7.95], [6.551, 6.678, 5.93], [1.242, 10.27, 13.001], [3.383, 5.606, 10.502], [9.998, 4.115, 9.859], [0.819, 9.331, 6.762], [7.599, 3.234, 9.85], [2.749, 7.837, 8.277], [1.814, 3.294, 6.197], [8.153, 8.195, 9.261], [1.829, 1.161, 12.424], [1.967, 9.862, 14.411], [4.994, 4.308, 15.273], [3.228, 6.2, 12.004], [6.019, 4.172, 6.585], [0.948, 5.666, 8.535], [9.052, 9.021, 12.882], [6.244, 9.904, 9.971], [9.992, 1.498, 7.684], [8.031, 9.341, 11.685], [1.41, 1.772, 5.786], [3.869, 4.114, 10.083], [2.364, 9.515, 6.312], [7.235, 5.285, 6.44], [3.836, 7.605, 12.438], [5.308, 3.988, 10.829], [0.672, 7.716, 9.921], [9.228, 2.6, 15.071], [8.511, 4.404, 10.503], [4.112, 3.984, 8.503], [5.928, 7.349, 8.45], [10.37, 1.303, 6.103], [7.75, 5.883, 10.335], [8.06, 3.777, 14.848], [1.483, 3.366, 7.795], [8.28, 8.707, 14.228], [3.64, 0.471, 10.76], [7.474, 6.142, 13.834], [2.821, 2.983, 10.615], [8.346, 4.826, 5.324], [1.818, 8.948, 18.355], [3.495, 5.02, 20.612], [10.494, -0.231, 20.609], [8.747, 1.318, 18.656], [6.993, 7.547, 20.422], [6.846, 0.913, 16.782], [2.064, 3.216, 17.397], [3.405, 7.588, 18.201], [5.444, 6.313, 18.799], [1.729, 1.159, 18.884], [3.569, 5.778, 17.238], [10.494, 3.546, 21.998], [1.612, 6.422, 18.604], [8.743, 2.252, 22.37], [4.945, 3.287, 18.026], [1.744, 0.882, 20.892], [6.532, 2.213, 12.115], [5.243, 7.504, 22.378], [3.495, 3.544, 21.995], [7.201, 8.9, 16.556], [5.246, 0.881, 20.892], [7.053, 6.363, 16.624], [7.233, 4.026, 17.796], [10.432, 3.225, 14.215], [3.493, 2.293, 20.409], [6.762, 7.592, 14.92], [5.228, 0.923, 18.792], [1.748, 4.692, 22.429], [3.494, -0.234, 20.606], [8.744, 6.138, 20.909], [1.743, 2.252, 22.363], [4.75, 6.768, 14.836], [1.584, 5.109, 16.98], [8.744, 9.949, 22.426], [10.495, 5.022, 20.617], [7.128, 7.757, 18.3], [10.493, 8.801, 22.005], [1.659, 9.872, 16.562], [5.352, 9.313, 14.828], [5.244, 2.251, 22.364], [10.487, 2.297, 20.411], [8.898, 4.963, 17.152], [5.245, 4.691, 22.428], [8.869, -0.155, 16.715], [10.485, 7.548, 20.423], [8.741, 7.506, 22.384], [10.301, 5.756, 15.97], [6.993, 2.295, 20.41], [10.37, 8.874, 16.488], [8.744, 0.885, 20.895], [6.833, 2.161, 18.324], [5.246, 6.133, 20.906], [6.996, 3.544, 21.997], [8.699, 9.057, 18.529], [5.186, 8.721, 18.127], [8.832, 1.041, 15.079], [5.344, 10.1, 16.701], [3.494, 8.8, 22.001], [6.996, 5.02, 20.614], [1.745, 9.947, 22.423], [0.141, 2.333, 18.236], [5.243, 9.947, 22.424], [1.741, 7.505, 22.376], [8.746, 4.693, 22.43], [5.466, 5.008, 17.225], [3.443, 1.966, 18.236], [6.994, 8.799, 22.004], [2.352, 5.352, 15.07], [1.744, 6.134, 20.906], [6.995, -0.233, 20.609], [3.492, 7.545, 20.421], [8.746, 6.409, 18.669], [9.923, 7.668, 12.381], [9.752, 5.249, 13.724], [10.444, 7.985, 18.414], [3.145, 8.39, 16.298], [9.421, 2.963, 16.676], [3.513, 0.585, 16.75], [6.529, 4.111, 13.311], [10.133, 10.216, 13.076], [10.481, 4.379, 18.226], [3.664, 8.482, 14.268]]}, "run_times": ["melt and quench of 2 cells with the learned potential PET-MAD, 64 runs (154 atoms): 2,725 to 5,747 s each on 4 vCPUs (AMD EPYC, Intel Xeon).", "r²SCAN relaxation in VASP, 128 runs (154 atoms): 889 to 4,118 s each on 16 vCPUs (AMD EPYC, Intel Xeon).", "HSE06 single point in VASP, 4 runs (154 atoms): 1,072 to 1,148 s each on 16 vCPUs (AMD EPYC, Intel Xeon)."]}